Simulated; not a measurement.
{"formula": "Ag5AuSe3", "space_group": "P-1", "property": "plasma frequency and Fermi velocity", "method": {"name": "r²SCAN", "program": "The DFT code and BoltzTraP2 26.3.1", "known_error": "In our tests on 28 metals, its plasma frequencies missed the measured ones by 13% in the median and were mostly too high, most of all in the magnets Fe and FeSn, at 1.7 and 2.6 times the measured."}, "notes": ["BoltzTraP2 interpolated the bands from 16802 irreducible k-points. The sums over the Fermi surface are at 300 K, without spin–orbit coupling. The plasma frequency is Drude's, unscreened. All electrons are taken to have one mean free path λ, which isn't calculated. Correlations that make electrons heavier are left out.", "The remaining notes are on the crystal's structure and ground state.", "r²SCAN puts Cu's and Ag's filled d levels too high, so such a compound's gap is typically 0.6 to 1.1 eV too narrow, and can close."], "caution": "Some of these results are doubtful; see the notes after them.", "structure": {"cell": {"a": 6.141, "b": 7.908, "c": 9.223, "alpha": 108.57, "beta": 94.65, "gamma": 109.69}, "sites": [["Ag", "2i", 0.0466, 0.6114, 0.397], ["Ag", "2i", 0.0673, 0.6538, 0.9392], ["Ag", "2i", 0.2453, 0.9677, 0.2532], ["Ag", "2i", 0.3916, 0.3204, 0.5318], ["Ag", "2i", 0.3894, 0.2966, 0.005], ["Au", "2i", 0.1103, 0.8594, 0.7098], ["Se", "1a", 0, 0, 0], ["Se", "1b", 0, 0, 0.5], ["Se", "2i", 0.3463, 0.6562, 0.1999], ["Se", "2i", 0.3851, 0.6818, 0.712]], "relaxed_in": "r²SCAN", "starting_structure": "a calculated one from the Alexandria database"}, "values": {"plasma_frequency_eV": 0.47, "rms_fermi_velocity_1e5_m_per_s": 2.64, "resistivity_times_mean_free_path_1e-16_ohm_m2": 637, "lowest_plasma_frequency_eV": 0.27, "highest_plasma_frequency_eV": 0.58, "resistivity_times_mean_free_path_along_best_axis_1e-16_ohm_m2": 438, "resistivity_times_mean_free_path_along_worst_axis_1e-16_ohm_m2": null}, "ground_state": {"method": "r²SCAN", "program": "dft", "energy_above_hull_meV_per_atom": 99, "magnetic_order": "none"}, "notes_on_the_results": {"notes": ["The plasma frequency is 0.58 eV at 8° from c, 0.51 at 9° from [1−10] and 0.27 at 27° from the normal to the bc plane, with a root mean square of 0.47. On their own k-mesh, these sums have 0.027 states per eV and atom at the Fermi level.", "The resistivity times λ is 438 × 10⁻¹⁶ Ω m² at 8° from c, 548 at 14° from [1−10] and 1700 at 27° from the normal to the bc plane, with a harmonic mean of 637. A product of over 999 isn't given as a value, since it is only rough, and the k-mesh's noise can make it far too low.", "In this method it has few carriers, whose number rests on a slight overlap of the bands, so these figures are only rough."]}, "run_times": {"this_property": ["r²SCAN single point with band energies, 47 runs (18 atoms, 60 k-points): from 45 s (bands at 320 k-points) to 2.5 min (bands at 546 k-points) on 16 vCPUs, summing to 66 min.", "BoltzTraP2, band interpolation and Boltzmann transport, 4 runs (18 atoms, 3 bands): from 2 s (122 irreducible k-points) to 18 s (2,185 irreducible k-points) on 4 vCPUs (Intel Xeon), summing to 25 s.", "BoltzTraP2, band interpolation and Boltzmann transport, 2 runs (18 atoms, 3 bands): 67 s (5,866 irreducible k-points) and 13 min (16,802 irreducible k-points) on 32 vCPUs (AMD EPYC).", "Together these used 25 vCPU-hours."]}}